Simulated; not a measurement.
{"material": "amorphous Hf₈₅Y₁₅ oxide", "nominal_atomic_percent": {"Hf": 29.06, "O": 65.81, "Y": 5.13}, "how_its_cells_were_made": "The learned potential PET-MAD-S 1.6 cooled 6 melts of about 100 atoms (starting temperature 4300 to 4400 K) at 94 to 290 K/ps, with its pressure corrected to DFT's, to 45% of their starting temperature, and then to 300 K in a few ps. VASP, in r²SCAN+rVV10 without spin, then relaxed each glass's atoms and volume at 0 K. Springs kept the hot anions from pairing. So fast a quench leaves more disorder than a real glass has, and the composition may really crystallise or unmix.", "cell": "Number 5 of 6. One cell's values scatter about the glass's.", "atoms_in_the_cell": {"Hf": 29, "O": 67, "Y": 6}, "structure": {"method": "A learned potential's quench, last relaxed in r²SCAN+rVV10 by our DFT code.", "cubic_cell_side_angstrom": 10.872, "positions_angstrom": {"Hf": [[1.68, 1.96, 3.85], [5.62, 9.64, 1.17], [8.99, 9.6, 0.96], [7.07, 3.75, 5.01], [10.79, 7.58, 2.65], [10.01, 4.54, 2.01], [3.7, 4.38, 3.65], [2.57, 8.74, 9.74], [9.94, 1.07, 8.79], [2.55, 4.11, 0.03], [6.38, 4.54, 1.32], [4.58, 10.77, 4.2], [7.98, 4.04, 8.85], [1.9, 10.1, 2.12], [2.28, 7.79, 4.94], [4.56, 1.78, 1.54], [2.03, 0.33, 6.58], [3.46, 6.75, 1.47], [0.25, 6.55, 9.96], [7.53, 0.57, 6.61], [2.73, 1.14, 9.79], [7.75, 1.61, 2.44], [7.96, 9.34, 4.15], [9.97, 2.72, 5.38], [0.11, 1.82, 0.74], [7.52, 6.83, 6.86], [10.55, 5.84, 5.56], [2.07, 4.28, 7.18], [8.0, 6.82, 10.54]], "O": [[0.09, 4.11, 6.59], [7.14, 8.42, 0.52], [0.35, 10.85, 7.71], [1.92, 7.25, 0.11], [0.5, 3.84, 0.66], [6.38, 10.27, 5.33], [10.69, 6.28, 1.11], [5.43, 4.81, 4.61], [2.51, 2.09, 0.9], [6.72, 5.07, 10.16], [0.76, 0.88, 2.37], [7.07, 7.25, 8.77], [8.89, 9.97, 5.85], [1.96, 9.16, 6.4], [5.58, 7.28, 6.57], [4.56, 3.75, 1.84], [3.44, 6.39, 3.95], [9.89, 0.28, 10.77], [7.22, 3.65, 2.99], [4.02, 4.55, 7.43], [3.95, 5.59, 10.7], [9.31, 2.59, 1.59], [1.66, 6.17, 6.14], [0.88, 8.06, 8.78], [2.46, 3.66, 5.07], [0.69, 1.45, 5.51], [2.1, 10.38, 0.08], [0.06, 3.18, 3.58], [3.98, 7.94, 8.64], [9.58, 8.06, 10.45], [6.31, 2.22, 5.99], [9.06, 2.05, 7.11], [7.65, 7.45, 4.91], [8.73, 10.71, 2.86], [1.57, 4.96, 9.17], [7.34, 0.02, 0.85], [5.92, 0.28, 7.9], [10.54, 5.74, 3.55], [8.89, 2.56, 9.75], [8.25, 5.44, 1.31], [3.92, 10.54, 2.21], [0.85, 1.83, 9.71], [3.66, 2.12, 3.46], [3.06, 10.5, 8.45], [8.35, 10.8, 8.47], [4.1, 8.83, 4.89], [6.42, 2.86, 8.71], [6.47, 2.48, 0.82], [0.19, 7.91, 4.78], [0.09, 9.31, 1.62], [2.04, 8.13, 2.82], [8.31, 1.91, 4.52], [4.14, 8.46, 0.5], [9.34, 5.54, 9.46], [3.78, 2.86, 9.79], [6.07, 9.12, 3.08], [2.31, 10.8, 4.18], [9.57, 6.95, 6.91], [7.22, 4.89, 7.05], [8.91, 8.2, 2.63], [2.43, 2.18, 7.58], [5.88, 1.0, 2.97], [4.83, 0.43, 10.8], [5.39, 6.25, 2.08], [2.47, 5.02, 1.98], [8.94, 4.52, 5.16], [4.0, 0.54, 6.05]], "Y": [[10.64, 8.9, 6.94], [6.83, 1.08, 9.85], [4.99, 6.02, 8.72], [5.53, 7.16, 4.25], [4.74, 9.39, 7.13], [4.72, 2.37, 7.44]]}}, "density": {"method": "The volume that VASP's r²SCAN+rVV10 gave after the learned potential's quench.", "known_error": "It was 4% from the measured density (root mean square) in 45 oxide glasses and dense films.", "g_per_cm3": 8.76}, "thermal_conductivity": {"method": "Calculated by the harmonic theory of Allen and Feldman, in r²SCAN+rVV10 without spin, by our plane-wave PAW DFT code. That relaxed the cell's atoms again at its volume, to 0.003 eV/Å, and found its force constants by perturbation theory, at 500 eV and Γ. They were interpolated to 4×4×4 wavevectors, with the long-ranged forces of the Born charges. A mode's diffusivity sums its couplings to the others by the heat flux, and we gave that sum's delta function a Gaussian's standard deviation of 1.1 meV, which is four spacings of the lower half of the modes. The modes have Bose–Einstein statistics, and the structure is frozen at every temperature. Anharmonicity, the long free paths of sound waves, any electrons' heat and a film's interfaces are left out.", "known_error": "It usually reads low, and it failed its check on films. For about 55 bulk oxide glasses at room temperature, it gave a median 0.8 of the measured value, and 0.65 to 1.1 for eight in ten. About a quarter of those were measured as diffusivities, which we multiplied by our own heat capacities. For 19 oxide and nitride films the median was 0.8 too, but that range was 0.5 to 1.6, and it predicted the changes between one laboratory's films no better than assuming none. In–Zn and In–Ga–Zn oxides read 0.45 to 0.75, and no oxide of Hf or Zr could be checked. Other temperatures are nearly unchecked, and the cold values can be much lower still, as Si₃N₄'s was at 100 K.", "at_300_k_w_per_m_k": 0.84, "along_x_y_and_z_at_300_k_w_per_m_k": [0.861, 0.858, 0.8], "by_temperature_w_per_m_k": {"100 K": 0.423, "150 K": 0.58, "200 K": 0.697, "250 K": 0.78, "300 K": 0.84, "400 K": 0.913, "500 K": 0.954, "600 K": 0.978}}, "dielectric_response": {"method": "Perturbation theory in r²SCAN+rVV10 by our DFT code, on a shifted 2×2×2 mesh, with the ions' part from the harmonic modes at Γ. One soft mode can dominate that part in a cell.", "known_error": "These weren't themselves checked against measurements. In 356 oxide cells both constants were a median 2% above those of a method in VASP, whose static constant erred by about 25% against measured oxides. That one was 1.6 to 1.8 times too high for five of nine films with much La or Zr, and only 0.4 to 0.6 of the four highest measured constants, those of Nb₂O₅, SrTa₂O₆, LaLuO₃ and a bismuth borate.", "electronic_dielectric_constant": 4.29, "static_dielectric_constant": 19.9, "mean_born_charges_e": {"Hf": 4.95, "O": -2.5, "Y": 3.93}}, "notes_on_the_results": {"remarks": ["1 of the 6 melts showed Bragg peaks at first, and ended amorphous only when cooled again, faster."]}, "run_times": ["r²SCAN+rVV10 relaxation, perturbation theory with a field and Allen–Feldman sums in our DFT code (102 atoms): 959 s on 16 vCPUs (AMD EPYC)."]}